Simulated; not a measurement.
{"material": "amorphous InTaO₄ on monolayer MoS₂", "family": "amorphous insulators on monolayer channels", "design": {"channel": "MoS2", "host": "In", "guest": "Ta", "share": 0.5, "nitrogen": 0}, "what": "one cell of amorphous InTaO₄", "formula": "In18Ta18O72", "method": "Quenched from the melt with the learned potential PET-MAD, which also gave the vibrations, and relaxed with its cell in r²SCAN (our DFT code). The gap with vibrations is from one snapshot, so its difference from the gap at rest is noisy. A gap is at Γ. It passes over one filled level for every 20 anions, and up to as many empty ones that are spread over fewer than ten atoms. The optical permittivity is from r²SCAN in VASP.", "check_against_measurements": {"summary": "This method failed its check, against 20 barriers for holes by photoemission on MoS₂ and WS₂ of one or more layers. A change of insulator was 1.31 eV off (root mean square), where 0.5 was allowed and predicting no change gives 1.28. The values were 1.0 eV off, and the worst, one each of TiO₂ and ZnO, 2.5 eV. Three changes of channel on silica were 0.95 eV off, against 0.57. Six conduction edges by internal photoemission were from 0.4 eV too low to 1.4 eV too high. These figures are from before hydrogen was tethered to the anions in the melt. The channel's gap, which the barrier for electrons subtracts, is unchecked, as are the density, the permittivity and the bonds.", "properties": {}}, "caveats": ["By our own rule, a cell is partly crystallised if its cations' strongest Bragg peak is over half a perfect crystal's. Glassy ones have 0.15 to 0.4 of it, and some lie between.", "The hybrid's gaps of these glasses can miss those of real films by about 2 eV either way. Silica's is 9.9 eV against a measured 8.9 (Afanas'ev and Stesmans, 2000)."], "quench_ps": 14.7, "partly_crystallised": false, "density_g_cm3": 7.073, "optical_permittivity_zz": 4.034, "gap_ev": {"r2scan": 3.303, "hse06": 4.324, "dielectric_dependent_pbe0": 5.049, "dielectric_dependent_pbe0_with_vibrations": 4.745}, "cations": {"In": {"anions_around": 5.389, "median_bond_angstrom": 2.152}, "Ta": {"anions_around": 5.722, "median_bond_angstrom": 1.975}}, "largest_force_left_ev_angstrom": 0.034, "structure_from_learned_potential": {"lattice_angstrom": [[11.493, 0.0, 0.0], [0.0, 11.493, 0.0], [0.0, 0.0, 11.493]], "sites_fractional": [["O", 0.8, 0.7105, 0.4527], ["In", 0.986, 0.9001, 0.2772], ["O", 0.038, 0.4442, 0.4451], ["O", 0.9966, 0.2855, 0.2514], ["Ta", 0.7697, 0.4338, 0.138], ["In", 0.5326, 0.0885, 0.5227], ["O", 0.8925, 0.5983, 0.6201], ["O", 0.5631, 0.1684, 0.0414], ["In", 0.2911, 0.2709, 0.9898], ["O", 0.2945, 0.3011, 0.6828], ["O", 0.9772, 0.7918, 0.7194], ["O", 0.5173, 0.5482, 0.3893], ["Ta", 0.1423, 0.2086, 0.7335], ["O", 0.5681, 0.6308, 0.9453], ["O", 0.5295, 0.2695, 0.5945], ["O", 0.7869, 0.8635, 0.6097], ["In", 0.4727, 0.7285, 0.2469], ["In", 0.7177, 0.2692, 0.6638], ["O", 0.4513, 0.254, 0.8633], ["O", 0.6058, 0.8221, 0.1246], ["O", 0.7285, 0.066, 0.199], ["O", 0.0244, 0.068, 0.2263], ["O", 0.6968, 0.1044, 0.5925], ["O", 0.0481, 0.9905, 0.8803], ["O", 0.2256, 0.0407, 0.3061], ["In", 0.3461, 0.9902, 0.1808], ["Ta", 0.149, 0.1938, 0.2597], ["O", 0.5721, 0.2042, 0.3946], ["O", 0.4666, 0.467, 0.5909], ["O", 0.2319, 0.1505, 0.8676], ["O", 0.0665, 0.636, 0.8892], ["O", 0.0648, 0.6957, 0.4955], ["O", 0.3242, 0.81, 0.197], ["Ta", 0.6149, 0.2593, 0.9202], ["Ta", 0.429, 0.5583, 0.9781], ["Ta", 0.6776, 0.9176, 0.2456], ["O", 0.3535, 0.9509, 0.7792], ["O", 0.7501, 0.2918, 0.2174], ["O", 0.1659, 0.8199, 0.8318], ["O", 0.8616, 0.4819, 0.2876], ["Ta", 0.9798, 0.4667, 0.6645], ["O", 0.8963, 0.0659, 0.681], ["In", 0.7104, 0.5802, 0.3642], ["O", 0.1416, 0.0732, 0.6522], ["O", 0.2278, 0.5929, 0.2784], ["O", 0.3858, 0.7358, 0.4189], ["O", 0.7129, 0.9573, 0.4149], ["O", 0.6929, 0.4126, 0.4439], ["Ta", 0.0318, 0.4922, 0.9571], ["In", 0.7074, 0.7114, 0.0269], ["O", 0.0061, 0.2074, 0.8183], ["Ta", 0.2262, 0.9711, 0.873], ["Ta", 0.4433, 0.3593, 0.7264], ["In", 0.2233, 0.6551, 0.7829], ["O", 0.6998, 0.5817, 0.169], ["O", 0.9016, 0.4274, 0.0489], ["Ta", 0.6645, 0.813, 0.5106], ["Ta", 0.9843, 0.8097, 0.8994], ["O", 0.4388, 0.5888, 0.1457], ["In", 0.2006, 0.0427, 0.4829], ["O", 0.0563, 0.8201, 0.047], ["O", 0.937, 0.4505, 0.8179], ["Ta", 0.8408, 0.033, 0.5339], ["Ta", 0.4315, 0.6191, 0.5344], ["O", 0.9539, 0.9136, 0.4664], ["O", 0.297, 0.6541, 0.9618], ["O", 0.1521, 0.3888, 0.9383], ["Ta", 0.2059, 0.7139, 0.4101], ["In", 0.8796, 0.3399, 0.4152], ["O", 0.2001, 0.3568, 0.2279], ["O", 0.5145, 0.0052, 0.2481], ["In", 0.3586, 0.4484, 0.238], ["O", 0.8583, 0.3553, 0.6017], ["O", 0.3895, 0.4066, 0.0461], ["O", 0.8817, 0.142, 0.0055], ["Ta", 0.5278, 0.3653, 0.4347], ["In", 0.2051, 0.3892, 0.508], ["O", 0.6671, 0.3844, 0.0127], ["In", 0.3669, 0.8835, 0.6174], ["In", 0.5836, 0.1866, 0.2175], ["In", 0.8788, 0.1622, 0.1795], ["O", 0.6174, 0.7726, 0.3448], ["O", 0.1279, 0.5362, 0.6855], ["O", 0.3634, 0.7031, 0.6678], ["O", 0.2697, 0.1671, 0.1364], ["In", 0.1871, 0.7146, 0.1186], ["O", 0.0718, 0.5633, 0.1072], ["O", 0.5201, 0.3602, 0.2595], ["Ta", 0.9297, 0.7536, 0.5716], ["O", 0.0816, 0.3248, 0.6313], ["O", 0.1614, 0.2165, 0.4224], ["O", 0.8252, 0.8548, 0.2165], ["O", 0.5852, 0.6816, 0.571], ["In", 0.0601, 0.4767, 0.2654], ["O", 0.3976, 0.4892, 0.8201], ["O", 0.3645, 0.0544, 0.5478], ["O", 0.8779, 0.1569, 0.4367], ["O", 0.8629, 0.7015, 0.9515], ["O", 0.5408, 0.9069, 0.567], ["O", 0.267, 0.5717, 0.4988], ["O", 0.732, 0.1766, 0.835], ["Ta", 0.8992, 0.0766, 0.8612], ["O", 0.8503, 0.9204, 0.8921], ["O", 0.359, 0.3647, 0.4164], ["O", 0.6127, 0.3681, 0.7773], ["O", 0.2885, 0.9564, 0.0149], ["O", 0.1098, 0.7774, 0.2864], ["O", 0.2223, 0.8589, 0.5011]]}, "structure_after_r2scan": {"lattice_angstrom": [[11.235, -0.061, 0.211], [-0.061, 11.742, -0.203], [0.211, -0.203, 11.534]], "sites_fractional": [["O", 0.7974, 0.696, 0.4637], ["In", 0.0249, 0.9168, 0.2417], ["O", 0.0342, 0.443, 0.4476], ["O", 0.9956, 0.2862, 0.2561], ["Ta", 0.7685, 0.4305, 0.1377], ["In", 0.523, 0.0869, 0.5137], ["O", 0.8718, 0.5843, 0.6473], ["O", 0.5598, 0.1686, 0.0396], ["In", 0.2988, 0.2692, 0.9979], ["O", 0.2994, 0.2994, 0.6957], ["O", 0.9738, 0.7793, 0.736], ["O", 0.5142, 0.5447, 0.3904], ["Ta", 0.1485, 0.2097, 0.7396], ["O", 0.5744, 0.6261, 0.9438], ["O", 0.5255, 0.2709, 0.5918], ["O", 0.8026, 0.8618, 0.5984], ["In", 0.4716, 0.7397, 0.2491], ["In", 0.7177, 0.2544, 0.6583], ["O", 0.4506, 0.2604, 0.8673], ["O", 0.6118, 0.8226, 0.1313], ["O", 0.7316, 0.0692, 0.2026], ["O", 0.0322, 0.0845, 0.1827], ["O", 0.6886, 0.0964, 0.5849], ["O", 0.0479, 0.9936, 0.8827], ["O", 0.1982, 0.0217, 0.2911], ["In", 0.3494, 0.9897, 0.1804], ["Ta", 0.1491, 0.1947, 0.2555], ["O", 0.569, 0.2059, 0.3931], ["O", 0.4649, 0.4696, 0.5944], ["O", 0.2284, 0.1518, 0.8755], ["O", 0.0732, 0.6341, 0.9006], ["O", 0.0472, 0.6869, 0.5021], ["O", 0.3259, 0.8137, 0.1879], ["Ta", 0.6156, 0.2554, 0.9195], ["Ta", 0.4302, 0.5594, 0.9829], ["Ta", 0.6932, 0.92, 0.2457], ["O", 0.3499, 0.9618, 0.7644], ["O", 0.7477, 0.2933, 0.2144], ["O", 0.1684, 0.8224, 0.8423], ["O", 0.8608, 0.4813, 0.2869], ["Ta", 0.9752, 0.4576, 0.6768], ["O", 0.8933, 0.0666, 0.6749], ["In", 0.7071, 0.5783, 0.3634], ["O", 0.1488, 0.0801, 0.6523], ["O", 0.2267, 0.5871, 0.2836], ["O", 0.3796, 0.732, 0.4194], ["O", 0.728, 0.9529, 0.4136], ["O", 0.6912, 0.416, 0.4456], ["Ta", 0.0413, 0.49, 0.9609], ["In", 0.7069, 0.7044, 0.0335], ["O", 0.0021, 0.2047, 0.8207], ["Ta", 0.2297, 0.9764, 0.8747], ["Ta", 0.4493, 0.3645, 0.7299], ["In", 0.2243, 0.6575, 0.7878], ["O", 0.7019, 0.5786, 0.1697], ["O", 0.9099, 0.4211, 0.0539], ["Ta", 0.6662, 0.8154, 0.5084], ["Ta", 0.9865, 0.8186, 0.9078], ["O", 0.4424, 0.5947, 0.15], ["In", 0.1717, 0.0277, 0.4741], ["O", 0.0627, 0.8326, 0.0608], ["O", 0.9362, 0.4436, 0.8308], ["Ta", 0.8488, 0.0383, 0.5208], ["Ta", 0.4257, 0.6153, 0.5332], ["O", 0.987, 0.9689, 0.4385], ["O", 0.3003, 0.6565, 0.9671], ["O", 0.1615, 0.3861, 0.9368], ["Ta", 0.195, 0.7071, 0.4144], ["In", 0.8735, 0.3453, 0.4153], ["O", 0.2028, 0.3549, 0.2225], ["O", 0.5162, 0.0052, 0.2541], ["In", 0.3652, 0.4515, 0.241], ["O", 0.8548, 0.355, 0.6049], ["O", 0.3923, 0.4121, 0.0499], ["O", 0.8545, 0.1491, 0.9939], ["Ta", 0.5268, 0.3629, 0.4379], ["In", 0.197, 0.3861, 0.5059], ["O", 0.6712, 0.3809, 0.0098], ["In", 0.3586, 0.8825, 0.6044], ["In", 0.5793, 0.182, 0.216], ["In", 0.8784, 0.1708, 0.1655], ["O", 0.6241, 0.7762, 0.3452], ["O", 0.1204, 0.5377, 0.6906], ["O", 0.358, 0.7081, 0.6664], ["O", 0.29, 0.1688, 0.1472], ["In", 0.1876, 0.7115, 0.1203], ["O", 0.0762, 0.5611, 0.111], ["O", 0.5233, 0.3579, 0.2611], ["Ta", 0.915, 0.7263, 0.5949], ["O", 0.0834, 0.3227, 0.639], ["O", 0.1629, 0.2082, 0.4159], ["O", 0.8447, 0.8698, 0.2126], ["O", 0.5782, 0.6895, 0.566], ["In", 0.061, 0.4734, 0.2656], ["O", 0.3996, 0.4935, 0.8235], ["O", 0.3528, 0.036, 0.5123], ["O", 0.866, 0.1709, 0.4404], ["O", 0.8692, 0.7114, 0.9621], ["O", 0.5408, 0.9099, 0.5654], ["O", 0.2597, 0.5705, 0.5024], ["O", 0.7251, 0.1669, 0.8233], ["Ta", 0.8925, 0.0766, 0.8534], ["O", 0.8503, 0.9221, 0.8951], ["O", 0.3556, 0.3669, 0.4175], ["O", 0.6185, 0.3621, 0.7767], ["O", 0.3041, 0.968, 0.0089], ["O", 0.1067, 0.769, 0.2924], ["O", 0.2062, 0.8488, 0.5058]]}, "run_times": ["r²SCAN and HSE06 on the channel in our DFT code, 2 runs (3 to 12 atoms): 8 to 30 s each on 16 vCPUs (AMD EPYC, Intel Xeon).", "melt, quench and vibrations of the glass with PET-MAD, 6 runs (108 atoms): 1,815 to 2,124 s each on 4 vCPUs (AMD EPYC).", "r²SCAN relaxation of the glass in our DFT code, 6 runs (108 atoms): 241 to 476 s each on 16 vCPUs (AMD EPYC).", "levels of the glass in our DFT code, once with HSE06 and twice with dielectric-dependent PBE0, 6 runs (108 atoms): 308 to 527 s each on 16 vCPUs (AMD EPYC, Intel Xeon).", "melt and quench of the film with PET-MAD, 16 runs (126 atoms): 1,960 to 2,379 s each on 4 vCPUs (AMD EPYC).", "relaxation of the sheet on the film with PET-MAD and D3, 16 runs (162 atoms): 306 to 633 s each on 4 vCPUs (AMD EPYC, Intel Xeon).", "r²SCAN+rVV10 relaxation of the stack in our DFT code, 16 runs (162 atoms): 56 to 187 s each on 16 vCPUs (AMD EPYC, Intel Xeon)."]}